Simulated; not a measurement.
{"formula": "ScVNi2Sn2", "space_group": "Pmn2_1", "property": "band gap under pressure", "method": {"name": "r²SCAN, from cells of slightly less and more volume with the shape and atoms relaxed, at 0 K", "program": "dft", "known_error": "In our tests of r²SCAN on nine mostly stiff crystals without moments, the gap's dE/d ln V was on average 1.0 eV from the measured one and its dE/dP 7 meV per GPa, though a soft crystal's error per GPa can be many times that."}, "notes": ["The slopes leave out spin–orbit coupling, which can change them.", "The remaining notes are on the crystal's structure and ground state.", "In an intermetallic compound, boride, carbide or silicide of a transition metal, the gap in r²SCAN can be too wide as well as too narrow."], "caution": "Some of these results are doubtful; see the notes after them.", "values": {"gap_slope_with_pressure_meV_per_GPa": -0.6, "gap_slope_with_log_volume_eV": 0.07, "least_direct_gap_slope_with_log_volume_eV": -0.22, "hydrostatic_bulk_modulus_GPa": 125}, "structure": {"cell": {"a": 4.204, "b": 8.392, "c": 5.965}, "sites": [["Sc", "2a", 0, 0.1224, 0], ["V", "2a", 0, 0.6257, 0.0203], ["Ni", "2a", 0, 0.3881, 0.2725], ["Ni", "2a", 0, 0.8558, 0.2431], ["Sn", "2a", 0, 0.1304, 0.4968], ["Sn", "2a", 0, 0.6214, 0.5264]], "relaxed_in": "r²SCAN", "starting_structure": "a calculated one from the Open Quantum Materials Database"}, "ground_state": {"method": "r²SCAN", "program": "dft", "energy_above_hull_meV_per_atom": 0, "band_gap_eV": 0.42, "band_gap_with_spin_orbit_eV": 0.42, "magnetic_order": "none"}, "notes_on_the_results": {"notes": ["With 2% less and more volume (steps of 0.02 in ln V), and the shape and atoms relaxed, the pressure changes by +2.61 and −2.38 GPa, which is a bulk modulus of 125 GPa. Each 1% of volume changes a by 0.32%, b by 0.34% and c by 0.34%.", "The r²SCAN gap changes by −1 meV when squeezed and by +1 meV when stretched, so dE/d ln V is 0.07 eV and dE/dP is −0.6 meV per GPa.", "The least direct gap changes by +4 meV when squeezed and by −4 meV when stretched, so its dE/d ln V is −0.22 eV and its dE/dP is 1.7 meV per GPa.", "A slope of under 1 eV in the volume is within the method's error, so even its sign is unsure."]}, "run_times": {"this_property": ["r²SCAN relaxation in a fixed cell, 6 runs (12 atoms, 200 k-points): from 14 s (1 step) to 57 s (4 steps) on 16 vCPUs, summing to 3.7 min.", "r²SCAN single point with band energies, 3 runs (12 atoms, 108 k-points, bands at 43 k-points): 35 to 63 s each on 4 vCPUs (Intel Xeon), summing to 2.3 min.", "Together these used 68 vCPU-minutes."]}}